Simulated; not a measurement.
{"material": "amorphous Sc₀.₇Zr₀.₃O₁N₀.₄₃ on Ge", "family": "amorphous insulators on silicon, germanium and other cubic channels", "design": {"channel": "Ge", "host": "Sc", "guest": "Zr", "share": 0.3, "nitrogen": 0.3}, "what": "one cell of amorphous Sc₀.₇Zr₀.₃O₁N₀.₄₃", "formula": "Sc31Zr13N19O44", "method": "Quenched from the melt with the learned potential PET-MAD, which also gave the vibrations, and relaxed with its cell in r²SCAN (our DFT code). The gap with vibrations is from one snapshot, so its difference from the gap at rest is noisy. A gap is at Γ. It passes over one filled level for every 20 anions, and up to as many empty ones that are spread over fewer than ten atoms. The optical permittivity is from r²SCAN in VASP.", "check_against_measurements": {"summary": "This method failed its check, against internal photoemission from one group on 12 channels and photoemission from seven groups on silicon. Between channels, a change in the insulator's conduction edge over the channel's valence edge was 0.68 eV off (root mean square), where 0.5 was allowed and predicting no change gives 0.70. A change of insulator was 0.69 eV off for electrons, against 0.64, and 0.87 for holes, against 0.92. Without silica, both were about twice as far off as predicting no change. Against internal photoemission, the conduction edges of insulators other than silica lay 0.5 eV too low on silicon, on average, and 0.5 eV too high on germanium. Barriers for holes were 0.7 eV too high on average, and Al₂O₃'s and HfO₂'s on silicon 0.9 to 2.3 eV too high. Nine of the alloy channels weren't compared, SiGe among them. The channel's gap, which the barrier for electrons subtracts, is unchecked, as are the density, the permittivity and the bonds.", "properties": {}}, "caveats": ["By our own rule, a cell is partly crystallised if its cations' strongest Bragg peak is over half a perfect crystal's. Glassy ones have 0.15 to 0.4 of it, and some lie between.", "The hybrid's gaps of these glasses can miss those of real films by about 2 eV either way. Silica's is 9.9 eV against a measured 8.9 (Afanas'ev and Stesmans, 2000)."], "quench_ps": 14.1, "partly_crystallised": false, "density_g_cm3": 4.366, "optical_permittivity_zz": 5.505, "gap_ev": {"r2scan": 2.87, "hse06": 3.717, "dielectric_dependent_pbe0": 3.915, "dielectric_dependent_pbe0_with_vibrations": 3.824}, "cations": {"Sc": {"anions_around": 5.871, "median_bond_angstrom": 2.129}, "Zr": {"anions_around": 6.0, "median_bond_angstrom": 2.161}}, "largest_force_left_ev_angstrom": 0.043, "structure_from_learned_potential": {"lattice_angstrom": [[11.07, 0.0, 0.0], [0.0, 11.07, 0.0], [0.0, 0.0, 11.07]], "sites_fractional": [["Sc", 0.9023, 0.7573, 0.2933], ["O", 0.6248, 0.314, 0.8538], ["O", 0.6629, 0.077, 0.9476], ["Sc", 0.9922, 0.2088, 0.1032], ["Zr", 0.5158, 0.4582, 0.9493], ["O", 0.4354, 0.1054, 0.8588], ["N", 0.804, 0.7908, 0.6721], ["Zr", 0.2663, 0.7673, 0.5615], ["O", 0.2454, 0.6297, 0.1474], ["O", 0.2795, 0.9039, 0.4138], ["O", 0.0756, 0.0821, 0.2243], ["O", 0.0026, 0.3146, 0.2457], ["O", 0.7861, 0.155, 0.1429], ["N", 0.6433, 0.2551, 0.5981], ["Sc", 0.2448, 0.4177, 0.0619], ["Sc", 0.6126, 0.8668, 0.5511], ["Zr", 0.6759, 0.4171, 0.6987], ["O", 0.1017, 0.4888, 0.9914], ["Sc", 0.9785, 0.4463, 0.8691], ["Sc", 0.2424, 0.0512, 0.5259], ["O", 0.9625, 0.0466, 0.0025], ["Sc", 0.0547, 0.6532, 0.0645], ["Sc", 0.1448, 0.2232, 0.3249], ["Zr", 0.9536, 0.8674, 0.5996], ["O", 0.4398, 0.8336, 0.6105], ["O", 0.5252, 0.6637, 0.3697], ["O", 0.0836, 0.7272, 0.6367], ["Sc", 0.7994, 0.6693, 0.8308], ["N", 0.3734, 0.5928, 0.9038], ["O", 0.2451, 0.3806, 0.2699], ["N", 0.2301, 0.9236, 0.6675], ["N", 0.4318, 0.4323, 0.1231], ["Sc", 0.404, 0.9633, 0.7347], ["Sc", 0.5957, 0.1506, 0.7657], ["O", 0.3441, 0.3525, 0.901], ["Zr", 0.3017, 0.4639, 0.7477], ["O", 0.1735, 0.245, 0.0529], ["N", 0.2981, 0.8905, 0.1632], ["N", 0.8507, 0.5315, 0.7094], ["Sc", 0.4387, 0.2521, 0.5255], ["Sc", 0.2487, 0.4564, 0.4397], ["O", 0.774, 0.8385, 0.938], ["Sc", 0.619, 0.7917, 0.2794], ["Sc", 0.7995, 0.9767, 0.0733], ["Sc", 0.2631, 0.1793, 0.9057], ["Zr", 0.3307, 0.7468, 0.0139], ["O", 0.1542, 0.7706, 0.9507], ["Sc", 0.787, 0.5399, 0.1231], ["N", 0.0413, 0.8085, 0.1764], ["O", 0.8963, 0.5909, 0.9657], ["Sc", 0.6689, 0.3533, 0.3966], ["Sc", 0.1086, 0.2884, 0.6231], ["Sc", 0.1302, 0.8968, 0.8158], ["O", 0.6719, 0.4888, 0.5212], ["Sc", 0.7315, 0.2522, 0.9955], ["O", 0.5989, 0.687, 0.6155], ["N", 0.0791, 0.1404, 0.4827], ["O", 0.8284, 0.9492, 0.2584], ["O", 0.4034, 0.1025, 0.6133], ["O", 0.9084, 0.2876, 0.9475], ["N", 0.9675, 0.9646, 0.7537], ["N", 0.3258, 0.1569, 0.3688], ["N", 0.3401, 0.6198, 0.6447], ["N", 0.5079, 0.4766, 0.7146], ["N", 0.1101, 0.4597, 0.7347], ["O", 0.4865, 0.7007, 0.1352], ["N", 0.2766, 0.6385, 0.3989], ["O", 0.1354, 0.1923, 0.7805], ["O", 0.0215, 0.8561, 0.4167], ["Sc", 0.4999, 0.0136, 0.0067], ["N", 0.4571, 0.4191, 0.3935], ["Zr", 0.4045, 0.5771, 0.2503], ["Zr", 0.8196, 0.1727, 0.5786], ["Zr", 0.4199, 0.2862, 0.2459], ["O", 0.5576, 0.9506, 0.3719], ["O", 0.7847, 0.1242, 0.7613], ["Zr", 0.4836, 0.6828, 0.7757], ["Zr", 0.4853, 0.5597, 0.5259], ["O", 0.6082, 0.9755, 0.6981], ["O", 0.5738, 0.2157, 0.322], ["O", 0.2143, 0.0043, 0.9337], ["O", 0.9307, 0.2755, 0.6751], ["O", 0.6764, 0.4126, 0.055], ["O", 0.9532, 0.5827, 0.2067], ["O", 0.6143, 0.9223, 0.1288], ["Sc", 0.1951, 0.7801, 0.2838], ["Sc", 0.9651, 0.1403, 0.8249], ["O", 0.8389, 0.0011, 0.5154], ["N", 0.4662, 0.8384, 0.904], ["Zr", 0.0128, 0.5577, 0.614], ["N", 0.6313, 0.6151, 0.8928], ["Sc", 0.764, 0.648, 0.5414], ["O", 0.7998, 0.2102, 0.3973], ["Sc", 0.9705, 0.0218, 0.3673], ["Sc", 0.7718, 0.941, 0.7878], ["Zr", 0.392, 0.999, 0.2862], ["Sc", 0.6185, 0.7616, 0.0154], ["N", 0.2935, 0.3479, 0.5918], ["O", 0.435, 0.1224, 0.1418], ["O", 0.7401, 0.7084, 0.1671], ["O", 0.7712, 0.4511, 0.2882], ["Sc", 0.1232, 0.9537, 0.0904], ["O", 0.0687, 0.4248, 0.4811], ["O", 0.9216, 0.6159, 0.4509], ["Sc", 0.9449, 0.4596, 0.3353], ["Sc", 0.703, 0.0888, 0.2988], ["O", 0.7367, 0.7795, 0.4185]]}, "structure_after_r2scan": {"lattice_angstrom": [[11.07, -0.036, 0.127], [-0.036, 11.107, -0.182], [0.127, -0.182, 10.984]], "sites_fractional": [["Sc", 0.8969, 0.7655, 0.285], ["O", 0.6254, 0.3143, 0.8546], ["O", 0.667, 0.0726, 0.9423], ["Sc", 0.9961, 0.2156, 0.1059], ["Zr", 0.5127, 0.4568, 0.9512], ["O", 0.4401, 0.104, 0.8604], ["N", 0.8111, 0.7875, 0.6725], ["Zr", 0.2726, 0.7633, 0.5518], ["O", 0.2392, 0.6291, 0.1357], ["O", 0.2783, 0.9085, 0.4157], ["O", 0.0696, 0.0904, 0.2289], ["O", 0.0095, 0.3236, 0.2478], ["O", 0.7714, 0.1526, 0.1443], ["N", 0.659, 0.2528, 0.5974], ["Sc", 0.2388, 0.4134, 0.0641], ["Sc", 0.6126, 0.8614, 0.5495], ["Zr", 0.6812, 0.4152, 0.6987], ["O", 0.0934, 0.4766, 0.9957], ["Sc", 0.9741, 0.4384, 0.8659], ["Sc", 0.239, 0.0566, 0.5337], ["O", 0.9628, 0.0504, 0.0048], ["Sc", 0.056, 0.6523, 0.0561], ["Sc", 0.1399, 0.2315, 0.3369], ["Zr", 0.9579, 0.866, 0.5952], ["O", 0.4403, 0.8222, 0.615], ["O", 0.5064, 0.6717, 0.3757], ["O", 0.0921, 0.7343, 0.6423], ["Sc", 0.8027, 0.6688, 0.8327], ["N", 0.3735, 0.5943, 0.8951], ["O", 0.2464, 0.3841, 0.2761], ["N", 0.2347, 0.9263, 0.6635], ["N", 0.4258, 0.4342, 0.1228], ["Sc", 0.4049, 0.9628, 0.7324], ["Sc", 0.6014, 0.1486, 0.7619], ["O", 0.3439, 0.353, 0.8994], ["Zr", 0.3045, 0.4608, 0.7432], ["O", 0.1756, 0.2389, 0.0515], ["N", 0.2914, 0.8972, 0.1613], ["N", 0.8545, 0.532, 0.7057], ["Sc", 0.4408, 0.2494, 0.5224], ["Sc", 0.2551, 0.4678, 0.4561], ["O", 0.7736, 0.8372, 0.938], ["Sc", 0.6105, 0.7879, 0.2808], ["Sc", 0.8022, 0.9775, 0.072], ["Sc", 0.2656, 0.1768, 0.8986], ["Zr", 0.3263, 0.7506, 0.0136], ["O", 0.1577, 0.7636, 0.9403], ["Sc", 0.7899, 0.5365, 0.1266], ["N", 0.033, 0.8168, 0.1629], ["O", 0.8951, 0.5876, 0.9639], ["Sc", 0.6931, 0.338, 0.3996], ["Sc", 0.1046, 0.2917, 0.6288], ["Sc", 0.1304, 0.8893, 0.809], ["O", 0.684, 0.4834, 0.5179], ["Sc", 0.7277, 0.2515, 0.9999], ["O", 0.607, 0.6861, 0.6176], ["N", 0.0648, 0.1458, 0.492], ["O", 0.821, 0.9485, 0.2577], ["O", 0.4098, 0.1003, 0.6116], ["O", 0.9039, 0.2863, 0.9569], ["N", 0.9703, 0.9635, 0.7537], ["N", 0.3202, 0.1597, 0.3697], ["N", 0.3322, 0.597, 0.6112], ["N", 0.5094, 0.4709, 0.7062], ["N", 0.1122, 0.4651, 0.7376], ["O", 0.4798, 0.7034, 0.1381], ["N", 0.2465, 0.649, 0.3847], ["O", 0.1356, 0.1904, 0.779], ["O", 0.0205, 0.8639, 0.4064], ["Sc", 0.505, 0.0141, 0.006], ["N", 0.4484, 0.424, 0.3964], ["Zr", 0.3873, 0.5849, 0.2502], ["Zr", 0.8355, 0.1706, 0.5825], ["Zr", 0.4183, 0.2925, 0.2498], ["O", 0.5543, 0.9495, 0.373], ["O", 0.7886, 0.1199, 0.7586], ["Zr", 0.4904, 0.6812, 0.7795], ["Zr", 0.5035, 0.5538, 0.5241], ["O", 0.6092, 0.9708, 0.6973], ["O", 0.5695, 0.2211, 0.3394], ["O", 0.2149, 0.0017, 0.9269], ["O", 0.9295, 0.2833, 0.6961], ["O", 0.672, 0.4143, 0.0597], ["O", 0.9529, 0.5947, 0.2045], ["O", 0.6142, 0.9226, 0.1304], ["Sc", 0.1778, 0.7953, 0.2872], ["Sc", 0.9671, 0.1374, 0.8293], ["O", 0.8405, 0.9952, 0.5252], ["N", 0.4703, 0.8356, 0.9055], ["Zr", 0.0212, 0.5629, 0.6178], ["N", 0.631, 0.614, 0.8902], ["Sc", 0.773, 0.6465, 0.5423], ["O", 0.8062, 0.1862, 0.3935], ["Sc", 0.9569, 0.031, 0.3671], ["Sc", 0.772, 0.9387, 0.7869], ["Zr", 0.3881, 0.0019, 0.2866], ["Sc", 0.6179, 0.7612, 0.0189], ["N", 0.2881, 0.3339, 0.5934], ["O", 0.4504, 0.124, 0.1494], ["O", 0.7331, 0.7038, 0.1656], ["O", 0.7879, 0.4459, 0.2906], ["Sc", 0.1206, 0.9632, 0.0882], ["O", 0.0708, 0.4264, 0.4843], ["O", 0.9337, 0.6275, 0.4554], ["Sc", 0.9608, 0.4765, 0.3336], ["Sc", 0.6862, 0.0799, 0.2931], ["O", 0.7317, 0.7726, 0.4161]]}, "run_times": ["r²SCAN and HSE06 on the channel's crystal in our DFT code (8 atoms): 44 s on 16 vCPUs (Intel Xeon).", "melt, quench and vibrations of the glass with PET-MAD, 6 runs (107 atoms): 823 to 3,523 s each on 4 vCPUs (AMD EPYC, Intel Xeon).", "r²SCAN relaxation of the glass in our DFT code, 6 runs (107 atoms): 228 to 383 s each on 16 vCPUs (AMD EPYC, Intel Xeon).", "levels of the glass in our DFT code, once with HSE06 and twice with dielectric-dependent PBE0, 6 runs (107 atoms): 353 to 442 s each on 16 vCPUs (AMD EPYC, Intel Xeon).", "melt and quench of the insulator on the channel with PET-MAD, 10 runs (231 atoms): 633 to 2,137 s each on 16 vCPUs (AMD EPYC, Intel Xeon).", "r²SCAN relaxation of the stack in our DFT code, 10 runs (231 atoms): 334 to 1,111 s each on 16 vCPUs (AMD EPYC, Intel Xeon)."]}